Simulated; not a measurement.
{"formula": "HfZr3Fe8", "space_group": "R3m", "property": "magnetic ground state among collinear orders", "method": {"name": "r²SCAN", "program": "dft", "known_error": "On metals of V to Ni other than oxides and halides in our tests, it told rightly whether a magnet has a net moment or is an antiferromagnet in 82 of 96, made strong magnets' net moments 14% too large on average, and gave moments to 13 of 22 that have no magnetic order. Its competing phases and elements may have used any of our builds. Put on one zero, their energies agreed within 0.13 meV per atom in nine of ten, but about one magnetic run in fifty ended in another state."}, "notes": ["The moments are spins alone, and a site's is that within a sphere whose radius is about 0.4 of its atom's shortest bond.", "A label such as Zr1 counts that element's sites, in the structure's order.", "The values with spin–orbit coupling rest on a further run, with no atom moved and the spins started along c. All the others leave it out.", "The polarisation is averaged over about 0.1 eV.", "Moments that are too large can reverse the polarisation's sign, as they do in iron.", "r²SCAN puts the magnetic metals Cr, Fe and Co too low in energy beside many of their compounds, so one that has been made can seem unstable, most of all where that element is among its competing phases.", "In our tests r²SCAN made most magnetic metals' net moments too large, a few by over half. A weak moment can be several times too large, and even a large one may not be real."], "caution": "Some of these results are doubtful; see the notes after them.", "structure": {"cell": {"a": 5.008, "c": 24.537}, "sites": [["Hf", "3a", 0, 0, 0], ["Zr", "3a", 0, 0, 0.1247], ["Zr", "3a", 0, 0, 0.4999], ["Zr", "3a", 0, 0, 0.6252], ["Fe", "3a", 0, 0, 0.3126], ["Fe", "3a", 0, 0, 0.8124], ["Fe", "9b", 0.1664, 0.8336, 0.8962], ["Fe", "9b", 0.1667, 0.8333, 0.3954]], "relaxed_in": "r²SCAN", "starting_structure": "a guess, made by putting other elements into another crystal's structure, and relaxing or resizing it with learned potentials"}, "values": {"magnetic_order": "ferrimagnetic", "kind_of_order_is_decided_in_this_method": true, "net_moment_μB_per_formula_unit": 14.36, "magnetisation_T": 0.94, "site_moments_μB": {"Hf": -0.61, "Zr1": -0.71, "Zr2": -0.71, "Zr3": -0.7, "Fe1": 2.49, "Fe2": 2.51, "Fe3": 2.5, "Fe4": 2.49}, "spin_polarisation_at_fermi_level_percent": 2, "with_spin_orbit": {"sizes_of_spin_moments_μB": {"Hf": 0.6, "Zr": 0.7, "Fe": 2.5}, "net_spin_moment_μB_per_formula_unit": 14.42}, "without_it_on_the_same_k_points": {"sizes_of_spin_moments_μB": {"Hf": 0.61, "Zr": 0.71, "Fe": 2.5}, "net_spin_moment_μB_per_formula_unit": 14.41}, "list_of_orders": [{"order": "parallel spins on Fe1, Fe2, Fe3 and Fe4 with Hf, Zr1, Zr2 and Zr3 opposed", "energy_meV_per_magnetic_atom": 0}, {"order": "spins opposed in none of the Fe1–Fe4 pairs at 2.49 Å, none of the Fe1–Fe3 pairs at 2.50 Å, all of the Fe2–Fe3 pairs at 2.51 Å and none of the Fe2–Fe4 pairs at 2.51 Å", "energy_meV_per_magnetic_atom": 69}, {"order": "spins opposed in none of the Fe1–Fe4 pairs at 2.49 Å, none of the Fe1–Fe3 pairs at 2.50 Å, none of the Fe2–Fe3 pairs at 2.51 Å and all of the Fe2–Fe4 pairs at 2.51 Å", "energy_meV_per_magnetic_atom": 70}, {"order": "spins opposed in all of the Fe1–Fe4 pairs at 2.49 Å, none of the Fe1–Fe3 pairs at 2.50 Å, none of the Fe2–Fe3 pairs at 2.51 Å and none of the Fe2–Fe4 pairs at 2.51 Å", "energy_meV_per_magnetic_atom": 72}]}, "ground_state": {"method": "r²SCAN", "program": "dft", "energy_above_hull_meV_per_atom": 1}, "notes_on_the_results": {"notes": ["By their coarse meshes of k-points, the list's energies can be several meV off.", "This is the lowest state found from 20 collinear starts. The list's distances and energies, per Fe, are from rougher runs with fewer k-points, on the structure relaxed from parallel spins. With the two compared states relaxed and with the full k-points, the best other state of short period whose large spins aren't parallel (spins opposed in all of the Fe1–Fe4 pairs at 2.49 Å, none of Fe1–Fe3 at 2.50 Å, none of Fe2–Fe3 at 2.51 Å and all of Fe2–Fe4 at 2.51 Å) lies 117 meV per Fe higher. An order that turns over less often, as with two layers up and two down, or unevenly, as with one spin in four, lies closer to parallel spins, at +66 meV per Fe with the full k-points, but isn't counted as the best other state. At least one more order whose period is longer than the shortest in its direction lies closer too, and isn't counted either. The list leaves out further states, from +73 up."]}}